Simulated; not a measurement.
{"formula": "PdPtCl6", "space_group": "C2/m", "property": "band gap", "method": {"name": "HSE06, without phonons or spin–orbit coupling, but for the values that name the coupling", "program": "dft", "known_error": "We have no test on such crystals, and in our tests on nine compounds of Pd, Pt or Ir without moments, none an oxide, fluoride or chloride, HSE06 missed the measured gap by 0.3 eV on average, either way."}, "notes": ["HSE06's band edges were sought on its k-mesh, at points where the ground state's bands lie at or near their edges, and where its own levels pointed to a narrower gap. So a place that symmetry doesn't fix is usually taken from those bands, and is only rough.", "The change that spin–orbit coupling makes to the gap is from HSE06 made self-consistent with it.", "Coordinates of k are in the reciprocal axes of the conventional cell."], "caution": "The crystal's structure or ground state is in some doubt; see the notes after the results.", "structure": {"cell": {"a": 6.263, "b": 9.95, "c": 6.884, "beta": 123.27}, "sites": [["Pd", "2a", 0, 0, 0], ["Pt", "2c", 0, 0, 0.5], ["Cl", "4i", 0.4484, 0, 0.7251], ["Cl", "8j", 0.0018, 0.1588, 0.2494]], "relaxed_in": "r²SCAN+rVV10", "starting_structure": "a calculated one from the Alexandria database"}, "values": {"band_gap_eV": 1.72, "gap_type": "indirect", "valence_top_at": "near k = (0.51, 0.03, 0)", "conduction_bottom_at": "near k = (0.29, 0.67, −0.5)", "least_direct_gap_eV": 2.0, "least_direct_gap_at": "zone-boundary point k = (0.5, 0.5, −0.5)", "band_gap_with_spin_orbit_eV": 1.78, "least_direct_gap_with_spin_orbit_eV": 2.06}, "ground_state": {"method": "r²SCAN+rVV10", "program": "dft", "energy_above_hull_meV_per_atom": 30, "band_gap_eV": 0.58, "band_gap_with_spin_orbit_eV": 0.6, "magnetic_order": "none"}, "notes_on_the_results": {"notes": ["The remaining notes are on the crystal's structure and ground state.", "The crystal's relaxation moved far from the starting structure.", "The crystal lies 30 meV per atom above another structure of this formula, one from our own calculations in space group C2/c."]}, "run_times": {"this_property": ["HSE06 single point with band energies, 2 runs (8 atoms): 9 s (3×3×3 k-mesh, bands at 4 k-points) and 12 s (84 k-points, bands at 9 k-points) on 16 vCPUs.", "HSE06+SOC single point with band energies (8 atoms, 3×3×3 k-mesh, bands at 4 k-points): 74 s on 16 vCPUs (Intel Xeon).", "Together these used 25 vCPU-minutes."]}}